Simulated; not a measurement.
{"formula": "Ba6SrZr(BO3)6", "space_group": "R-3", "property": "Bader charges", "method": {"name": "r²SCAN, with Bader's analysis of the density", "program": "our DFT code", "known_error": "In our tests on over 100 crystals, our DFT code's and VASP's mean charges of an element differed by 0.01 e in the median, and by about 0.3 e at most, in perchlorates, where our DFT code's match a calculation with all the electrons."}, "notes": ["Sites are numbered by element in the order of the structure's list, and are given only where an element's atoms differ by 0.05 e or more.", "A Bader charge is not an oxidation state: in a salt it's usually smaller, and in an alloy it also counts how the atoms share the space.", "Our own script averages the atoms' charges, and gives any maximum of the density on a bond between two like atoms of a non-metal or metalloid to those atoms.", "The remaining notes are on the crystal's structure and ground state.", "The gap in r²SCAN is typically 20 to 30% too narrow, by our tests."], "values": {"mean_charges_e": {"Ba": 1.63, "Sr": 1.66, "Zr": 2.71, "B": 2.39, "O": -1.58}, "charges_of_unlike_sites_e": {"O1": -1.6, "O2": -1.6, "O3": -1.54}, "mean_basin_volumes_Å3": {"Ba": 23.9, "Sr": 17.0, "Zr": 9.9, "B": 1.7, "O": 16.0}}, "structure": {"cell": {"a": 12.984, "c": 9.626}, "sites": [["Ba", "18f", 0.0371, 0.4678, 0.3092], ["Sr", "3a", 0, 0, 0], ["Zr", "3b", 0, 0, 0.5], ["B", "18f", 0.0595, 0.1924, 0.2433], ["O", "18f", 0.0091, 0.2575, 0.1994], ["O", "18f", 0.0378, 0.8692, 0.1605], ["O", "18f", 0.0422, 0.1516, 0.3822]], "relaxed_in": "r²SCAN", "starting_structure": "a calculated one from the Materials Cloud three-dimensional crystals database, as copied in the data set Massive Atomic Diversity"}, "ground_state": {"method": "r²SCAN", "program": "our DFT code", "energy_above_hull_meV_per_atom": 0, "magnetic_order": "none"}, "run_times": {"this_property": ["Our DFT code, r²SCAN single point with Bader charges (32 atoms, 100 k-points): 10 s on 16 vCPUs (AMD EPYC)."]}}